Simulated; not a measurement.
{"formula": "Ni2ZnGe", "space_group": "Fm-3m", "property": "phonon spectrum", "method": {"name": "harmonic phonons by finite displacements in r²SCAN", "program": "The DFT code for the forces and phonopy 4.13 for the interpolation, with our own scripts for the force constants and sums", "known_error": "In our tests on crystals that r²SCAN makes metals without moments, the entropy at 298 K was typically 2% from the measured one and at worst 13% too low (13 crystals), the highest optical frequency at Γ, without any longitudinal shift, typically 4% and at worst 14% (14), and the zone's boundary wasn't tested."}, "notes": ["The force constants are from frozen waves at 6 distinct wavevectors, on a superlattice that is at least 11 Å across.", "The electrons are smeared by 0.15 eV, which weakens any anomaly that comes from the Fermi surface.", "The sums over the modes are given whether or not the crystal survives to each temperature, and leave out anharmonicity, thermal expansion and the electrons' part.", "The k-points can move a metal's low modes far: in our tests a denser mesh raised one by half in one metal, and made a large imaginary one real in another.", "An instability that the Fermi surface causes between the calculated wavevectors could be missed, as could a weak one to a uniform strain.", "The Debye temperature is that of a Debye spectrum with the same mean frequency, and can lie far from the usual one, which rests on the sound waves.", "The dispersion's lines are in the reciprocal axes of the conventional cell, and run from Γ up to the wave that doubles the primitive cell. A point with * is interpolated, which is least sure for the lowest branches, and can make a real mode imaginary."], "values": {"has_imaginary_modes": false, "highest_frequency_cm-1": 248, "optical_frequencies_at_gamma_cm-1": [148, 148, 148, 192, 192, 192, 218, 218, 218], "frequencies_at_zone_boundary_cm-1": {"L": [55, 55, 92, 92, 127, 133, 201, 201, 207, 216, 218, 218], "X": [66, 66, 131, 131, 155, 155, 157, 157, 184, 215, 248, 248]}, "dispersion_cm-1": {"(ζ, 0, 0)": {"ζ = 0": [0, 0, 0, 148, 148, 148, 192, 192, 192, 218, 218, 218], "ζ = 1/4*": [43, 43, 65, 129, 129, 139, 187, 203, 203, 217, 217, 217], "ζ = 1/2": [73, 73, 106, 106, 121, 133, 176, 193, 193, 217, 231, 231], "ζ = 3/4*": [70, 70, 117, 117, 147, 160, 168, 171, 171, 217, 243, 243], "ζ = 1": [66, 66, 131, 131, 155, 155, 157, 157, 184, 215, 248, 248]}, "(ζ, ζ, 0)": {"ζ = 0": [0, 0, 0, 148, 148, 148, 192, 192, 192, 218, 218, 218], "ζ = 1/4*": [18, 59, 99, 118, 122, 132, 187, 196, 202, 216, 221, 222], "ζ = 1/2": [28, 85, 101, 114, 118, 141, 175, 180, 192, 223, 232, 234], "ζ = 3/4*": [56, 94, 110, 123, 128, 146, 162, 162, 206, 228, 235, 243], "ζ = 1": [66, 66, 131, 131, 155, 155, 157, 157, 184, 215, 248, 248]}, "(ζ, ζ, ζ)": {"ζ = 0": [0, 0, 0, 148, 148, 148, 192, 192, 192, 218, 218, 218], "ζ = 1/8*": [24, 24, 68, 131, 137, 137, 195, 195, 201, 215, 218, 218], "ζ = 1/4*": [42, 42, 107, 116, 116, 134, 186, 199, 199, 218, 218, 223], "ζ = 3/8*": [52, 52, 98, 98, 113, 151, 185, 200, 200, 218, 218, 225], "ζ = 1/2": [55, 55, 92, 92, 127, 133, 201, 201, 207, 216, 218, 218]}}, "density_of_states": {"bin_width_cm-1": 20, "percent_of_modes": [0, 1, 4, 9, 5, 12, 12, 7, 9, 10, 7, 20, 2]}, "mean_frequency_cm-1": 154, "mean_frequency_by_element_cm-1": {"Ni": 139, "Zn": 172, "Ge": 167}, "debye_temperature_of_the_mean_frequency_K": 296, "widest_gap_cm-1": 0, "zero_point_energy_meV_per_atom": 28.7, "vibrational_free_energy_meV_per_atom": {"50 K": 28, "100 K": 24, "200 K": 3, "298 K": -28, "600 K": -168, "1000 K": -413}, "vibrational_entropy_J_per_K_mol_atoms": {"50 K": 3.9, "100 K": 12.4, "200 K": 26.1, "298 K": 35.3, "600 K": 52.3, "1000 K": 64.9}, "isochoric_heat_capacity_J_per_K_mol_atoms": {"50 K": 7.8, "100 K": 16.6, "200 K": 22.3, "298 K": 23.7, "600 K": 24.6, "1000 K": 24.8}, "isochoric_specific_heat_at_298_K_J_per_g_K": 0.371, "mean_on_site_force_constant_N_per_m": {"Ni": 78, "Zn": 130, "Ge": 131}, "rms_displacement_along_one_axis_at_298_K_Å": {"Ni": 0.116, "Zn": 0.1, "Ge": 0.086}, "rms_displacement_along_one_axis_at_0_K_Å": {"Ni": 0.051, "Zn": 0.044, "Ge": 0.041}}, "structure": {"cell": {"a": 5.736}, "sites": [["Ni", "8c", 0.25, 0.25, 0.25], ["Zn", "4a", 0, 0, 0], ["Ge", "4b", 0.5, 0.5, 0.5]], "relaxed_in": "r²SCAN", "starting_structure": "a calculated one from the Materials Project"}, "ground_state": {"method": "r²SCAN", "program": "dft", "energy_above_hull_meV_per_atom": 49, "magnetic_order": "none"}, "notes_on_the_results": {"notes": ["The zone's boundary is listed only where a wave doubles the cell. The softest mode there has 68% of its kinetic energy on Ni and 32% on Zn, and moves the atoms mostly across the wavevector.", "The spectrum has no gap wider than 6 cm⁻¹."]}, "run_times": {"this_property": ["r²SCAN single point (4 atoms, 3,456 k-points): 9 s on 4 vCPUs (AMD EPYC).", "r²SCAN single point, 11 runs: from 34 s (4 atoms, 3,456 k-points) to 3.1 min (16 atoms, 864 k-points) on 16 vCPUs, summing to 14 min.", "phonopy, phonon spectrum and thermal properties from given force constants (4 atoms): 2 s on 4 vCPUs (AMD EPYC).", "phonopy, phonon density of states from given force constants (4 atoms): 2 s on 4 vCPUs (AMD EPYC).", "phonopy, phonon dispersion from given force constants (4 atoms): 2 s on 4 vCPUs (AMD EPYC).", "Together these used 3.9 vCPU-hours."]}}